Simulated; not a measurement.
{"formula": "C5H6N2O5", "space_group": "P-1", "property": "orbital make-up of the electronic states", "method": {"name": "r²SCAN+rVV10, with Löwdin's projections of the states", "program": "our DFT code", "known_error": "In our tests on 61 crystals, our DFT code and VASP agreed within 0.05 eV on a centre and 1 point on a share nine times in ten, but another choice of orbitals often changes a share by 10 to 60% of itself, and typically moves a centre by 0.1 eV, or by 0.3 for an early metal's d and 0.7 for a metal's p."}, "notes": ["Our DFT code projects the states on free atoms' orbitals, made orthogonal by Löwdin's method, and our own script averages over energy, so counts and shares are approximate.", "A shell's centre is the mean energy of the middle 80% of its filled states, over all its element's atoms, and its marks are the means around their 10% and 90% points. Its count includes its share of the bonds, so a formally empty shell has one too.", "Energies are from the valence-band top, and states are counted down to −12 eV. A shell may have gaps between its marks, so its centre is a mean and needn't be a level. Weight in a distant band can pull a mark far out, and the centre too.", "The shares of the highest filled and the lowest empty state are means over any states that are degenerate with them. Those within 0.3 eV can differ, since a flatter band nearby can outweigh that state.", "The rest of the states lies in shells that aren't named, such as most elements' outer s, or in no orbital, as between the atoms.", "The remaining notes are on the crystal's structure and ground state.", "In a crystal of molecules, the gap in r²SCAN+rVV10 was typically 35 to 45% narrower than by G₀W₀ in our tests."], "caution": "Some of these results are doubtful; see the notes after them.", "structure": {"cell": {"a": 5.796, "b": 6.561, "c": 9.29, "alpha": 76.93, "beta": 73.27, "gamma": 70.72}, "sites": [["C", "2i", 0.0089, 0.0154, 0.2362], ["C", "2i", 0.0433, 0.141, 0.0984], ["C", "2i", 0.1732, 0.71, 0.9502], ["C", "2i", 0.2166, 0.8441, 0.2968], ["C", "2i", 0.436, 0.8237, 0.7075], ["H", "2i", 0.0591, 0.4601, 0.753], ["H", "2i", 0.2058, 0.5277, 0.5843], ["H", "2i", 0.2282, 0.1283, 0.0251], ["H", "2i", 0.2435, 0.064, 0.5653], ["H", "2i", 0.4394, 0.4011, 0.1191], ["H", "2i", 0.4281, 0.2943, 0.7406], ["O", "2i", 0.1684, 0.588, 0.0746], ["O", "2i", 0.1685, 0.7353, 0.4205], ["O", "2i", 0.2227, 0.4629, 0.687], ["O", "2i", 0.3543, 0.2002, 0.3778], ["O", "2i", 0.4397, 0.8249, 0.2066], ["N", "2i", 0.2226, 0.9678, 0.6701], ["N", "2i", 0.4004, 0.7087, 0.8512]], "relaxed_in": "r²SCAN+rVV10", "starting_structure": "a measured one from the Crystallography Open Database"}, "values": {"filled_shells": {"C 2p": {"electrons_per_atom": 2.1, "centre_eV": -5.83, "lower_mark_eV": -9.5, "upper_mark_eV": -1.7}, "H 1s": {"electrons_per_atom": 0.5, "centre_eV": -7.37, "lower_mark_eV": -9.9, "upper_mark_eV": -4.7}, "O 2p": {"electrons_per_atom": 4.7, "centre_eV": -3.68, "lower_mark_eV": -7.9, "upper_mark_eV": -1.1}, "N 2p": {"electrons_per_atom": 3.7, "centre_eV": -6.01, "lower_mark_eV": -10.9, "upper_mark_eV": -1.1}}, "shares_within_0.3_eV_of_the_valence_band_top_percent": {"C 2p": 46, "O 2p": 27, "N 2p": 26, "the rest": 1}, "shares_within_0.3_eV_of_the_conduction_band_bottom_percent": {"C 2p": 59, "O 2p": 22, "N 2p": 16, "the rest": 4}, "shares_of_the_highest_filled_state_percent": {"C 2p": 47, "O 2p": 26, "N 2p": 25, "the rest": 1}, "shares_of_the_lowest_empty_state_percent": {"C 2p": 60, "O 2p": 20, "N 2p": 15, "the rest": 4}}, "ground_state": {"method": "r²SCAN+rVV10", "program": "our DFT code", "energy_above_hull_meV_per_atom": 97, "magnetic_order": "none"}, "notes_on_the_results": {"notes": ["What a shell has below the lowest energy that is counted, as in the 2s bands of N, O and F, is left out, so its count can be short. That limit may run through a band here, so the marks and centres of N 2p may depend on it.", "The remaining notes are on the crystal's structure and ground state.", "Its volume ends 8% smaller than in the measured structure from which it began. The calculation leaves out thermal and zero-point expansion."]}, "run_times": {"this_property": ["Our DFT code, r²SCAN+rVV10 single point with density of states (36 atoms, 60 k-points, 693-point k-mesh for the density of states): 66 s on 16 vCPUs (AMD EPYC)."]}}